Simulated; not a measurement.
{"formula": "Ca2Rh4PdAs3", "space_group": "P-4m2", "property": "plasma frequency and Fermi velocity", "method": {"name": "r²SCAN", "program": "The DFT code and BoltzTraP2 26.3.1", "known_error": "In our tests on 28 metals, its plasma frequencies missed the measured ones by 13% in the median and were mostly too high, most of all in the magnets Fe and FeSn, at 1.7 and 2.6 times the measured."}, "notes": ["BoltzTraP2 interpolated the bands from 126 irreducible k-points. The sums over the Fermi surface are at 300 K, without spin–orbit coupling. The plasma frequency is Drude's, unscreened. All electrons are taken to have one mean free path λ, which isn't calculated. Correlations that make electrons heavier are left out."], "values": {"plasma_frequency_eV": 3.03, "rms_fermi_velocity_1e5_m_per_s": 2.96, "resistivity_times_mean_free_path_1e-16_ohm_m2": 17.0, "lowest_plasma_frequency_eV": 2.26, "highest_plasma_frequency_eV": 3.35, "resistivity_times_mean_free_path_along_best_axis_1e-16_ohm_m2": 14.1, "resistivity_times_mean_free_path_along_worst_axis_1e-16_ohm_m2": 28.6}, "structure": {"cell": {"a": 4.155, "c": 10.306}, "sites": [["Ca", "2g", 0, 0.5, 0.2576], ["Rh", "1a", 0, 0, 0], ["Rh", "1b", 0.5, 0.5, 0], ["Rh", "2g", 0, 0.5, 0.6419], ["Pd", "1c", 0.5, 0.5, 0.5], ["As", "1d", 0, 0, 0.5], ["As", "2g", 0, 0.5, 0.8681]], "relaxed_in": "r²SCAN", "starting_structure": "a calculated one from the Alexandria database"}, "ground_state": {"method": "r²SCAN", "program": "dft", "energy_above_hull_meV_per_atom": 90, "magnetic_order": "none"}, "notes_on_the_results": {"notes": ["The plasma frequency is 3.35 eV in the ab plane and 2.26 along c, with a root mean square of 3.03. On their own k-mesh, these sums have 0.72 states per eV and atom at the Fermi level.", "The resistivity times λ is 14.1 × 10⁻¹⁶ Ω m² in the ab plane and 28.6 along c, with a harmonic mean of 17.0."]}, "run_times": {"this_property": ["r²SCAN single point with band energies (10 atoms, 256 k-points, bands at 50 k-points): 64 s on 4 vCPUs (Intel Xeon).", "r²SCAN single point with band energies, 2 runs (10 atoms, 256 k-points): 22 s (bands at 126 k-points) and 31 s (bands at 320 k-points) on 16 vCPUs (Intel Xeon).", "BoltzTraP2, band interpolation and Boltzmann transport, 2 runs (10 atoms): 2 s (7 bands, 50 irreducible k-points) and 3 s (8 bands, 126 irreducible k-points) on 4 vCPUs (Intel Xeon).", "Together these used 19 vCPU-minutes."]}}